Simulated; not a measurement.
{"formula": "SrPdZrS3", "space_group": "P2_1/m", "property": "electric field gradients and quadrupole couplings", "method": {"name": "r²SCAN", "program": "dft", "known_error": "In our tests on 74 crystals, 83 quadrupole couplings of various elements lay typically 10% from the measured ones, and within 25% four times in five, though small ones can be far off."}, "notes": ["The gradients are for atoms at rest. Vzz is the tensor's principal value of largest size. A coupling is the size of eQVzz/h, for the isotope's tabulated quadrupole moment Q (Stone, IAEA, INDC(NDS)-0833, 2021). A site's number counts its element's sites in the structure's order."], "caution": "Some of these results are doubtful; see the notes after them.", "structure": {"cell": {"a": 7.654, "b": 3.824, "c": 9.07, "beta": 107.58}, "sites": [["Sr", "2e", 0.2354, 0.25, 0.2711], ["Pd", "2e", 0.1247, 0.25, 0.5872], ["Zr", "2e", 0.6937, 0.25, 0.1783], ["S", "2e", 0.0864, 0.25, 0.8493], ["S", "2e", 0.5632, 0.25, 0.8704], ["S", "2e", 0.6992, 0.25, 0.4555]], "relaxed_in": "r²SCAN", "starting_structure": "a calculated one from the Alexandria database"}, "values": {"sites": {"Sr": {"Vzz_1e21_V_per_m2": 2.87, "asymmetry": 0.76, "isotope": "87Sr", "quadrupole_coupling_size_MHz": 21.2, "highest_NQR_line_MHz": 3.36}, "Pd": {"Vzz_1e21_V_per_m2": null}, "Zr": {"Vzz_1e21_V_per_m2": -5.49, "asymmetry": 0.75, "isotope": "91Zr", "quadrupole_coupling_size_MHz": 23.4, "highest_NQR_line_MHz": 6.45}, "S1": {"Vzz_1e21_V_per_m2": 3.85, "asymmetry": 0.54, "Vzz_axis": "at 13° to its shortest bond (to Pd)", "isotope": "33S", "quadrupole_coupling_size_MHz": 6.46, "highest_NQR_line_MHz": 3.38}, "S2": {"Vzz_1e21_V_per_m2": -1.85, "asymmetry": 0.7, "Vzz_axis": "along c", "isotope": "33S", "quadrupole_coupling_size_MHz": 3.11, "highest_NQR_line_MHz": 1.68}, "S3": {"Vzz_1e21_V_per_m2": -5.62, "asymmetry": 0.09, "Vzz_axis": "towards a neighbouring Zr", "isotope": "33S", "quadrupole_coupling_size_MHz": 9.44, "highest_NQR_line_MHz": 4.73}}}, "ground_state": {"method": "r²SCAN", "program": "dft", "energy_above_hull_meV_per_atom": 24, "magnetic_order": "none"}, "notes_on_the_results": {"notes": ["In 10²¹ V/m², Vzz comes out as +5.03 (asymmetry 0.51) at Pd. That isn't given as a value, since it's what is left of large parts that cancel, on which our codes have disagreed.", "By Löwdin's projections, S1's p orbital along the axis of Vzz holds 1.55 electrons, and the two across it 1.58 each on average; S2's p orbital along the axis of Vzz holds 1.61 electrons, and the two across it 1.58 each on average; S3's p orbital along the axis of Vzz holds 1.59 electrons, and the two across it 1.53 each on average. These counts move charge from anions to cations, so they compare only between sites with like neighbours, and to about 0.03 electron. In our tests an imbalance of under 0.2 electron followed the gradient poorly.", "At Sr and Zr, a coarser mesh of k-points may change the gradient by up to a quarter, or by 0.04 × 10²¹ V/m² where it is small.", "The remaining notes are on the crystal's structure and ground state.", "The ground state's bands, in r²SCAN, touch or overlap only slightly, and that functional can close a real gap."]}, "run_times": {"this_property": ["r²SCAN single point with electric field gradients, 2 runs (12 atoms): 13 s (360 k-points) and 23 s (756 k-points) on 16 vCPUs (AMD EPYC).", "r²SCAN single point (12 atoms, 360 k-points): 11 s on 16 vCPUs (AMD EPYC).", "Together these used 13 vCPU-minutes."]}}